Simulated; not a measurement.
{"step": "Ir(cod)(Cp)* → Ir(cyclo[CCHCHCHCH])(cod)* + H*", "covered_by": "CO*, 9 in the cell, or 5.6 a nm²", "abbreviations": {"cod": "1,5-cyclooctadiene, C8H12", "Cp": "cyclopentadienyl, C5H5"}, "face": "Ir(111)", "about": "Part of a network of reactions for the thermal atomic layer deposition of Ir on itself. The slab was cut from the crystal at rev-vdW-DF2's lattice (a = 3.859 Å), and is 11.1 Å thick, with its lowest 67% of atoms held. In rev-vdW-DF2's tests of this slab with Cl, CO and an adatom, a finer k-mesh than the energies' moved an energy of adsorption by up to 0.02 eV (1.0%), a wider cell (where the site was the same) by 0.05 eV (2.3%), and more held layers by 0.06 eV (2.9%), where the percentages are of those energies' mean size.", "method": "Plane-wave PAW DFT in our DFT code. rev-vdW-DF2 made the structures and vibrations, from starts that learned potentials proposed, and r²SCAN+rVV10, optB88-vdW and RPBE are single points on those structures. optB88-vdW is close kin to rev-vdW-DF2, so their agreement shows little. RPBE has no dispersion, so it binds large fragments too weakly, to the slab and to each other. A star marks what is adsorbed. Energies are electronic, with no zero-point energy unless they say so. PET-MAD ran with D3 dispersion. The slab is Ir150, with its lowest 100 atoms held, in a cell of 1.61 nm² by 32.5 Å, with a dipole correction. Its k-mesh is 2×2 shifted for structures and 3×3 shifted for energies, which are extrapolated from a Gaussian smearing of 0.2 eV. Each energy had a search for lower electronic states. rev-vdW-DF2's also tested for a magnet, and the other methods have spin only where it found one. In a bond or a structure the slab's atoms are marked (s) and the layer's (l), and z is from the slab's highest atom under the layer alone. Atoms count as bonded within 1.22 times the sum of their covalent radii plus 0.1 Å, and hollows of different stacking aren't told apart. Wavenumbers are with the slab held still, so by the reduced mass the stretch of a bond to one of its atoms is too low, by up to about half where that atom is much the lighter. The layer is held still too, so the stretch of a heavy atom's bond to one of its light atoms can be several times too low. The layer's copies are spectators, and whatever the equation names is added to them. Every structure has that same count, which stay whole on the slab but are arranged anew, and its energy is taken against the layer alone, as its own search arranged it, which needn't be the lowest way. What is added can squeeze the spectators into the rest of a small cell, which can cost more than on a wide face at this coverage. Only a metal atom that is added, bare or in a complex, may bond to spectators, and not if one of its ligands is their like. Any other bond to one counts as another species, and so as another step. Whether such a layer would form, or last at a process's temperature, isn't tested here. Each reactant and product is at its lowest found, in a cell of its own with the whole layer. But Ir(cod)(Cp)* was sought by landing the free molecule, so a lower form may lie behind a barrier. A path may pass through such a form, and the values still count from the given one.", "the_layer_alone_in_rev-vdW-DF2": {"copies_by_their_bonds": {"C to 1 Ir": 9}}, "search": "The learned potential PET-MAD began 18 scans and 40 guesses with the bonds half made, tried tops in 64 further arrangements of the spectators, and refined the lowest. DFT tried 2 of its lowest paths, and a lower one may exist. Moves between sites, of the spectators too, are taken to be faster than the step.", "known_errors": ["Against 15 barriers of small molecules on Ru, Rh, Ir and NiAl, derived from measurements (three are those of functionals that match molecular beams, one of them RPBE), the mean absolute error was 0.41 eV (46% of the mean size) in rev-vdW-DF2, 0.50 (55%) in r²SCAN+rVV10, 0.35 (39%) in optB88-vdW and 0.16 (18%) in RPBE. On average rev-vdW-DF2 put the 7 from the gas 0.56 eV (77%) too low, the 5 splittings on the surface 0.29 eV (31%) too low and the 3 recombinations 0.28 eV (22%) too high. In rev-vdW-DF2, 29 differences between them of over 0.2 eV (0.87 on average) were 58% off, and 86% had the right sign. So rev-vdW-DF2 missed our pass mark (0.2 eV and 25%, with differences under 50% off and 85% right in sign). RPBE met it. Trends between faces are barely tested. No measured case had a halogen, a precursor or a large ligand, or was on Mo or a silicide.", "In all 26 whole reactions that were checked against tabulated enthalpies (of metal halides, carbonyls and RuO₄), all four methods put the way from the gaseous precursor to the film too far uphill, by a mean 1.6 to 1.9 eV a molecule (47% to 57% of the mean size). Their spread doesn't show this error, and how it's shared among the steps is unknown.", "That check is of clean faces. Among spectators only two values were checked, water's binding among O on Ru and CO's barrier to burning among O on Rh (with 0.44 of a layer, against the measured 0.5), and the mean absolute error was 0.18 eV (20% of the mean size) in rev-vdW-DF2, 0.33 (37%) in r²SCAN+rVV10, 0.18 (21%) in optB88-vdW and 0.27 (30%) in RPBE. These are too few for a pass.", "A lower arrangement may exist. A fragment that is no step's reactant has seldom had such a start.", "Of 161 random states and tops on covered faces, a search twice as long from another seed found one lower by over 0.1 eV for 29 (18%), by 1.12 eV at most, and only a higher one for 25. It found one for 1 of the 2 that had none.", "In 14 random cases with no spin in the narrower cells, VASP's r²SCAN+rVV10 gave the saddles' heights over their two ends within 0.008 eV of this program's on average (1.0% of their mean size), and 0.04 eV at worst."], "outcome": "The top is a saddle that was converged on DFT's forces, with a negative curvature along its mode. DFT relaxations from its two sides gave the structures before and after it. Those could stop at 0.05 eV/Å, so either may be a shelf and no true minimum.", "top_above_the_reactants_eV": {"covered": {"rev-vdW-DF2": 0.0, "r²SCAN+rVV10": -0.08, "optB88-vdW": 0.02, "RPBE": 0.39, "range": "0.47 eV, 384% of their mean size (0.10 eV without RPBE)"}, "clean": {"rev-vdW-DF2": 0.0, "r²SCAN+rVV10": 0.0, "optB88-vdW": 0.01, "RPBE": 0.04}}, "top_above_the_free_molecule_eV": {"covered": {"rev-vdW-DF2": -1.13, "r²SCAN+rVV10": -1.55, "optB88-vdW": -1.3, "RPBE": 1.34, "range": "2.89 eV, 217% of their mean size (0.42 eV without RPBE)", "signs": "differ, but only by RPBE's"}, "clean": {"rev-vdW-DF2": -1.22, "r²SCAN+rVV10": -1.56, "optB88-vdW": -1.27, "RPBE": 0.54}}, "rise_of_the_top_from_the_clean_face_eV": {"rev-vdW-DF2": 0.09, "r²SCAN+rVV10": 0.01, "optB88-vdW": -0.02, "RPBE": 0.8, "range": "0.82 eV, 357% of their mean size (0.11 eV without RPBE)", "signs": "too near zero to tell"}, "rates": {"about": "By transition-state theory, at kT/h over the highest in free energy of the top and the two sides, with no tunnelling, diffusion or count of equivalent paths. Where two fragments meet, a constant is per site, and is to be multiplied by both coverages. The adsorbate's atoms vibrate harmonically on a rigid slab, with imaginary modes and those under 50 cm⁻¹ raised to that, which understates the entropy of what is loosely bound. They leave out the layer's own vibrations and the entropy of its arrangements. The products apart have no energy here, so no rise to them is counted.", "°C": [200, 300, 400], "forward": {"rev-vdW-DF2_zero_point_change_to_the_top_eV": -0.08, "rev-vdW-DF2_prefactor_over_the_top_at_300_°C_per_s": "2.0e+12", "log10_rate_constant_per_s": {"rev-vdW-DF2": [13.0, 13.1, 13.0], "r²SCAN+rVV10": [13.0, 13.1, 13.1], "optB88-vdW": [12.9, 12.9, 12.8], "RPBE": [9.0, 9.6, 10.0], "range": [4.0, 3.5, 3.1], "range_without_RPBE": [0.1, 0.2, 0.3]}}, "from_the_gas": {"about": "Of an ideal gas that is trapped at every collision, and then either leaves or takes this step, on 15 sites a nm². It assumes a free way to where the path begins, which may be a ready hole in the layer, so the real chance may be orders of magnitude lower.", "collisions_per_site_and_s_at_10_Pa": [4200.0, 3800.0, 3500.0], "log10_chance_per_collision_if_the_way_in_is_free": {"rev-vdW-DF2": [0.0, 0.0, 0.0], "r²SCAN+rVV10": [0.0, 0.0, 0.0], "optB88-vdW": [0.0, 0.0, 0.0], "RPBE": [-19.8, -17.3, -15.5], "range": [19.8, 17.3, 15.5], "range_without_RPBE": [0.0, 0.0, 0.0]}}}, "in_rev-vdW-DF2": {"apart": {"Ir(cod)(Cp)*": "C to 1 Ir", "H*": "H to 1 Ir"}, "along_the_path": {"before": {"eV_against_the_top_on_the_structures_mesh": -0.01, "parting_C30–H31_Å": 1.22, "bonded": "C to 1 Ir"}, "top": {"eV_against_the_top_on_the_structures_mesh": 0.0, "parting_C30–H31_Å": 1.36, "bonded": "C to 1 Ir"}, "after": {"eV_against_the_top_on_the_structures_mesh": -0.54, "parting_C30–H31_Å": 2.59, "bonded": "C to 1 Ir; H to 1 Ir"}}, "at_the_top": {"bonds_to_the_slab_Å": {"C30–Ir(s)": [2.09]}, "own_bonds_Å": {"Ir1–C2": 2.14, "Ir1–C4": 2.15, "C2–C4": 1.43, "C4–C6": 1.51, "C6–C9": 1.53, "Ir1–C12": 2.15, "C9–C12": 1.53, "Ir1–C14": 2.13, "C12–C14": 1.43, "C14–C16": 1.51, "C2–C19": 1.52, "C16–C19": 1.54, "Ir1–C22": 2.19, "Ir1–C24": 2.31, "C22–C24": 1.43, "Ir1–C26": 2.33, "C24–C26": 1.43, "Ir1–C28": 2.23, "C26–C28": 1.42, "Ir1–C30": 2.25, "C22–C30": 1.48, "C28–C30": 1.48, "Ir1–H31": 1.8, "C30–H31": 1.36}, "bader_charge_e": 0.47, "bader_charges_e": {"Ir1": 0.56, "C2": -0.09, "C4": -0.08, "C6": 0.06, "C9": 0.06, "C12": -0.09, "C14": -0.08, "C16": 0.05, "C19": 0.05, "C22": -0.12, "C24": -0.06, "C26": -0.06, "C28": -0.1, "C30": -0.17}, "work_function_eV": {"the_layer_alone": 6.1, "with_it": 4.75}, "wavenumbers_cm-1": "301i 33 43 57 63 83 112 132 173 183 202 217 248 269 294 324 337 394 399 422 484 500 524 555 595 626 681 699 780 788 803 807 815 821 829 837 869 879 889 901 903 905 965 970 983 1001 1004 1007 1021 1045 1058 1083 1087 1121 1149 1166 1173 1196 1224 1232 1248 1281 1287 1314 1315 1317 1348 1351 1385 1385 1401 1416 1424 1430 1436 1460 1557 2846 2911 2925 2952 2959 2962 2969 2980 2994 3020 3025 3042 3126 3137 3147 3155", "to_the_nearest_spectators_Å": ["H29–O(l) 2.56", "H18–O(l) 2.58", "H23–C(l) 2.61"], "structure_Å": "Ir1 0.00 0.00 3.82; C2 -1.68 1.32 3.64; H3 -2.29 0.99 2.79; C4 -1.81 0.54 4.84; H5 -2.53 -0.29 4.79; C6 -1.57 1.07 6.23; H7 -1.54 0.21 6.92; H8 -2.42 1.70 6.55; C9 -0.24 1.84 6.32; H10 -0.40 2.91 6.12; H11 0.15 1.79 7.35; C12 0.79 1.29 5.35; H13 1.65 0.79 5.82; C14 1.02 1.86 4.06; H15 2.03 1.79 3.66; C16 0.21 3.02 3.52; H17 0.47 3.14 2.45; H18 0.51 3.96 4.02; C19 -1.31 2.80 3.62; H20 -1.79 3.25 2.74; H21 -1.74 3.31 4.49; C22 -0.63 -1.80 2.75; H23 -1.64 -1.90 2.37; C24 -0.16 -2.29 4.00; H25 -0.76 -2.82 4.74; C26 1.22 -1.96 4.12; H27 1.86 -2.18 4.97; C28 1.62 -1.27 2.94; H29 2.61 -0.88 2.75; C30 0.49 -1.21 1.98; H31 0.18 0.12 2.03; Ir(s) 0.57 -1.06 -0.10; O(l) 4.53 0.80 2.96; O(l) -0.66 6.01 2.98; C(l) -3.48 -3.66 1.82"}}, "notes": ["Where a top lies below the reactants or the products, the barrier is only the rise to the higher of those.", "In RPBE the reactant lies above the free molecule at this structure, so barriers and rates from that state mean little there."], "doubts": ["The barrier to getting through the layer from the gas has no estimate here, and may be what limits this step."], "run_times": ["a search for a fragment's layers with the learned potential PET-MAD (212 atoms): 5,103 s on 16 vCPUs (AMD EPYC).", "anneals by molecular dynamics, and relaxations with a learned potential, and not DFT (168 atoms): 141 s on one shared H100.", "relaxations with a learned potential, and not DFT (168 atoms): 1 s on one shared H100.", "rev-vdW-DF2 relaxation of a slab in our DFT code, 4 runs (168 atoms): 200 to 463 s each on 16 vCPUs (AMD EPYC, Intel Xeon).", "a run of our DFT code that needed more memory, 3 runs (168 to 199 atoms): 357 to 475 s each on 16 vCPUs (AMD EPYC, Intel Xeon).", "rev-vdW-DF2 single point on a slab in our DFT code, with a search for lower electronic states, 2 runs (168 atoms): 722 to 909 s each on 32 vCPUs (AMD EPYC, Intel Xeon).", "a search for a fragment's poses with the learned potential PET-MAD (181 atoms): 1,373 s on 16 vCPUs (AMD EPYC).", "a search for a step's saddles with the learned potential PET-MAD, 2 runs (181 to 199 atoms): 2,910 to 3,877 s each on 16 vCPUs (AMD EPYC, Intel Xeon).", "a search for a fragment's poses among spectators with the learned potential PET-MAD (199 atoms): 679 s on 16 vCPUs (AMD EPYC).", "rev-vdW-DF2 search for a saddle and its ends in our DFT code, with the learned potential PET-MAD choosing the steps (199 atoms): 2,885 s on 16 vCPUs (AMD EPYC).", "r²SCAN+rVV10 single point on a slab in our DFT code, with a search for lower electronic states, 2 runs (168 to 199 atoms): 895 to 980 s each on 16 vCPUs (AMD EPYC).", "optB88-vdW single point on a slab in our DFT code, with a search for lower electronic states, 2 runs (168 to 199 atoms): 353 to 997 s each on 16 vCPUs (Intel Xeon).", "RPBE single point on a slab in our DFT code, with a search for lower electronic states, 2 runs (168 to 199 atoms): 244 to 323 s each on 16 vCPUs (AMD EPYC, Intel Xeon).", "rev-vdW-DF2 single point on a slab in our DFT code, with a search for lower electronic states (168 atoms): 229 s on 16 vCPUs (Intel Xeon).", "a run of our DFT code that needed more memory (199 atoms): 899 s on 32 vCPUs (AMD EPYC).", "rev-vdW-DF2 single point on a slab in our DFT code, with a search for lower electronic states (199 atoms): 1,144 s on 60 vCPUs (AMD EPYC).", "rev-vdW-DF2 force constants of an adsorbate by finite differences in our DFT code, 6 runs (199 atoms): 1,718 to 3,500 s each on 16 vCPUs (AMD EPYC, Intel Xeon)."]}